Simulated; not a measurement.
{"formula": "Sr2TiO(PO4)2", "space_group": "Cc", "property": "point defect", "of": {"defect": "Ho on Sr's site", "site": ["Sr", "4a", 0, 0.3758, 0.5]}, "method": {"name": "r²SCAN supercell at one k-point, searched from several starting structures in PBEsol, relaxed in VASP, given its energies by single points in our DFT code, corrected for its size, and set against HSE06's band edges, with the 4f electrons of Ho held in the core, as many as Ho³⁺ has", "program": "VASP 6.6.1 for the supercells' structures, with our DFT code for their energies, our DFT code for the band edges and the permittivity, and pydefect 0.10.1 for the correction", "known_error": "This sort of defect wasn't checked systematically, but donors' levels deeper than 0.1 eV were 0.4 eV from measured ones on average, and anion vacancies' 0.6 eV; any level at which the 4f shell of Ho gains or loses an electron is missing, and so is any charge that needs one; formation energies were 0.5 eV off for Schottky and Frenkel pairs, nearly all in halides, and a like calculation of neutral oxygen vacancies was 0.8 eV off. All those tests but the oxygen vacancies' had VASP's energies for the supercells, and not our DFT code's. The cells weren't relaxed again in our DFT code, which would usually change the energies only slightly. A capture's relaxation and emission peak are more sensitive to that."}, "notes": ["Charges from +1 to −1 were calculated, in a supercell of 84 atoms whose images lie 9.8 Å apart. There, at one mean-value k-point, away from Γ, VASP relaxed eleven defect structures with PBEsol, and then, with r²SCAN, the best at each charge that the defect held. A relaxation stops, often at its first step in the second functional, once it is predicted to gain under 4 meV more in the first or 8 meV in the second, and that gain is counted. One that runs out of steps may have up to 50 meV left. The size correction (after Kumagai and Oba) uses a static permittivity of 12 to 22 by axis. Of two sites it is on the one that is lowest at a charge of +1, by 0.74 eV in PBEsol. Its other charges were started only there, and on another site its levels may differ.", "Only the nearest neighbours are listed, so longer bonds may be left out. In such a compound of Ti, HSE06's gap may be too wide as well as too narrow, and the levels' depths err with it. The edges' error also passes into the formation energies of charged states, and of those with a shallow or localised carrier.", "The remaining notes are on the crystal's structure and ground state.", "In a wide-gap oxide of Ti, V, Nb, Ta, Mo or W, the gap in r²SCAN is typically 0 to 15% below the measured edge of absorption, by our tests."], "caution": "Some of these results are doubtful; see the notes after them.", "values": {"host_band_gap_eV": 4.54, "stable_charges": [1, 0], "further_charges_may_be_stable": true, "transition_levels": [{"charges": "+1/0", "above_valence_band_eV": 3.49, "below_conduction_band_eV": 1.04, "kind": "electron localised at the defect"}], "formation_energy_with_fermi_level_at_valence_band_top_eV": {"+1": -2.95, "0": 0.54}, "formation_energy_with_fermi_level_in_mid_gap_eV": -0.69, "growth_for_these_energies": {"favours_the_defect": "most", "chemical_potentials_from_elements_at_0_K_eV": {"Ho": -5.51, "Sr": -4.04}, "in_equilibrium_with": ["elemental P", "solid TiO₂ from the Materials Project", "solid Sr₃(PO₄)₂ from the Materials Project", "solid HoPO₄ from the Materials Project"]}, "unpaired_electrons_outside_4f_shells": {"+1": 0, "0": 1}, "capture_of_a_carrier": {"charge_before": 0, "captures": "hole", "zero_phonon_line_eV": 3.49, "relaxation_energy_eV": 0.94, "mean_phonon_energy_meV": 89, "huang_rhys_factor": 10.5, "classical_barrier_to_nonradiative_capture_eV": 1.74, "emission_peak_if_radiative_eV": 2.56, "emission_width_at_300_K_eV": 0.7}}, "structure": {"cell": {"a": 7.376, "b": 15.866, "c": 6.767, "beta": 120.54}, "sites": [["Sr", "4a", -0.0018, 0.0444, -0.0021], ["Sr", "4a", 0, 0.3758, 0.5], ["Ti", "4a", 0.2342, 0.2474, 0.2357], ["P", "4a", -0.0007, 0.1626, 0.5003], ["P", "4a", -0.0006, 0.4236, 0.0001], ["O", "4a", 0.0017, 0.2075, 0.0037], ["O", "4a", 0.11, 0.1068, 0.7135], ["O", "4a", 0.1219, 0.3643, 0.214], ["O", "4a", 0.1563, 0.2224, 0.4769], ["O", "4a", 0.1628, 0.4769, 0.9858], ["O", "4a", 0.3371, 0.0233, 0.5168], ["O", "4a", 0.3433, 0.2771, 0.0221], ["O", "4a", 0.3774, 0.1349, 0.2853], ["O", "4a", 0.3889, 0.3935, 0.7876]], "relaxed_in": "r²SCAN", "starting_structure": "a calculated one from the Materials Project"}, "ground_state": {"method": "r²SCAN", "program": "our DFT code", "energy_above_hull_meV_per_atom": 0, "magnetic_order": "none"}, "notes_on_the_results": {"notes": ["Aligned by the mean electrostatic potential, HSE06's valence-band top lies 0.79 eV below r²SCAN's, and its conduction-band bottom 0.48 eV above r²SCAN's, whose gap is 3.26 eV with the supercell's settings. Unless it is said below, a deep level stays put while those edges move, so its depth changes by that edge's shift.", "The formation energies and levels are from single points in our DFT code with r²SCAN, at the same k-point, on the structures that VASP relaxed: the perfect cell's and the defect's at a charge of +1, and also as the trapped electron distorts it. The elements' energies are our DFT code's too, as the chemical potentials are. The structures, the spins, the orbitals that decide which states count and the relaxation that follows a capture are VASP's. So are r²SCAN's own gap and band edges above, and the energy by which the perfect crystal traps a carrier, which therefore compares only roughly with the energies here. Our DFT code holds the 4f electrons of Ho in the core too, with an f projector that was set by agreement with VASP.", "At the level (+1/0) the electron is localised on a single Ti (one with 6 O neighbours). Its energy is taken from the orbital that it fills, in the distorted cell with that orbital empty, since r²SCAN would spread it out, and moves with the conduction-band bottom from r²SCAN to HSE06. It isn't known whether the defect can turn negative, since no starting structure put a second electron into the first one's distortion.", "At a charge of +1, it has 8 O at 2.29 to 2.64 Å, where Sr had 8 O at 2.52 to 2.73 Å. At a charge of 0 the defect has the localised electron. 90% of its orbital is on one Ti. The Ti's 6 bonds to O, of 1.78 to 2.08 Å, lengthen by between 0.03 and 0.12 Å.", "At a charge of 0 the defect can capture a hole from the valence-band top, which frees 3.49 eV. The atoms then move, by 1.9 amu^½ Å in mass-weighted distance, and give 0.94 eV to phonons, so the emission peaks at 2.56 eV. Of that relaxation, 0.36 eV is the correction for the cell's size, mostly for the ions' polarisation beyond it. The motion and its forces are only those within the cell. By the forces that set off that motion, the phonons' mean energy is 89 meV, and so the Huang–Rhys factor is 10. That makes the band 0.68 eV wide at half its height in the cold, and 0.70 eV at 300 K. The two states' parabolas cross 1.7 eV up, which is the classical barrier to capture without light. Any error in HSE06's gap passes into these energies. Stiff modes rule the phonons' mean energy, so the Huang–Rhys factor is a lower bound. This isn't the light of a transition within Ho's own d or f shells, which wasn't calculated. The hole is taken from its band's edge, though by this method it first traps itself in this crystal, by 0.93 eV, which would lower the zero-phonon line by as much. In our tests in GaN, this method's emission peaks were 0.15 to 0.9 eV too low.", "The 4f electrons of Ho are held in the core, so any band edge, level or trapping that they would bring is left out. At a charge of −1 the extra electrons spread widely from each of the search's usual starting structures that settled in PBEsol, whose conduction band lies too low. So four distorted starting structures were relaxed again at a k-point where that band lies 0.07 eV higher. None gave a settled structure with those electrons localised in the gap. A DX centre isn't ruled out.", "By this method an electron also traps itself in the perfect crystal, by 0.80 eV, so no more than the rest of its depth binds it to the defect.", "O₂ is taken as no richer than at 1000 K and 1 bar, and all else is at 0 K. With the Fermi level less than 2.95 eV above the valence-band top its energy is below zero, so it would form until it had pushed the Fermi level back."]}, "run_times": {"this_property": ["Our DFT code, r²SCAN single point (28 atoms, 36 k-points): 34 s on 4 vCPUs (Intel Xeon).", "Our DFT code, r²SCAN single point (28 atoms, 120 k-points): 10 s on 16 vCPUs (AMD EPYC).", "Our DFT code, HSE06 single point with band energies (28 atoms, 20 k-points, bands at 1 k-point): 56 s on 16 vCPUs (AMD EPYC).", "Our DFT code, r²SCAN single point with band energies (28 atoms, 60 k-points, bands at 4 k-points): 17 s on 16 vCPUs (Intel Xeon).", "Our DFT code, r²SCAN DFPT Γ-point phonons, permittivity and Born charges with their ground state (28 atoms, 36 k-points, further k-points of its own for the field's response): 4.5 min on 16 vCPUs (Intel Xeon).", "pydefect, finite-size charge corrections, 15 runs: 2 to 5 s each on 4 vCPUs, summing to 44 s.", "Our DFT code, r²SCAN single point, 2 runs (84 atoms, 1 k-point, charged cell): 23 to 26 s each on 16 vCPUs (Intel Xeon).", "Our DFT code, r²SCAN single point (84 atoms, 1 k-point): 35 s on 4 vCPUs (Intel Xeon).", "Our DFT code, r²SCAN single point with band energies (28 atoms, 60 k-points, bands at 13 k-points): 81 s on 4 vCPUs (Intel Xeon).", "Its runs, timed or not, include those on the perfect crystal, and any on an element, but not those behind its hull of competing phases."]}}